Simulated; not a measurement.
{"formula": "Li2PrCoH8", "space_group": "P-3m1", "property": "electric field gradients and quadrupole couplings", "method": {"name": "r²SCAN", "program": "our DFT code", "known_error": "In our tests on 74 crystals, 83 quadrupole couplings of various elements lay typically 10% from the measured ones, and within 25% four times in five, though small ones can be far off."}, "notes": ["The gradients are for atoms at rest. Vzz is the tensor's principal value of largest size. A coupling is the size of eQVzz/h, for the isotope's tabulated quadrupole moment Q (Stone, IAEA, INDC(NDS)-0833, 2021). A site's number counts its element's sites in the structure's order.", "Our tests had no ²H.", "Any hyperfine field from the 4f moments of Pr is left out.", "The remaining notes are on the crystal's structure and ground state.", "Pr is calculated as trivalent, with its 4f electrons held in the core, so their moment and levels are left out. Its PAW file is pslibrary's, regenerated with an added f projector that was set by agreement with VASP.", "The gap in r²SCAN is typically 20 to 30% too narrow, by our tests."], "structure": {"cell": {"a": 4.372, "c": 6.057}, "sites": [["Li", "2d", "1/3", "2/3", 0.3926], ["Pr", "1a", 0, 0, 0], ["Co", "1b", 0, 0, 0.5], ["H", "2d", "1/3", "2/3", 0.0583], ["H", "6i", 0.1618, 0.8382, 0.6475]], "relaxed_in": "r²SCAN", "starting_structure": "a calculated one from the Alexandria database"}, "values": {"sites": {"Li": {"Vzz_1e21_V_per_m2": 0.042, "asymmetry": 0.0, "isotope": "7Li", "quadrupole_coupling_size_MHz": 0.04, "highest_NQR_line_MHz": 0.02}, "Pr": {"Vzz_1e21_V_per_m2": null}, "Co": {"Vzz_1e21_V_per_m2": 2.57, "asymmetry": 0.0, "Vzz_axis": "along c", "isotope": "59Co", "quadrupole_coupling_size_MHz": 26.1, "highest_NQR_line_MHz": 5.58}, "H1": {"Vzz_1e21_V_per_m2": -0.083, "asymmetry": 0.0, "isotope": "2H", "quadrupole_coupling_size_MHz": 0.0057, "highest_NQR_line_MHz": 0.0043}, "H2": {"Vzz_1e21_V_per_m2": 1.0, "asymmetry": 0.3, "isotope": "2H", "quadrupole_coupling_size_MHz": 0.069, "highest_NQR_line_MHz": 0.057}}}, "ground_state": {"method": "r²SCAN", "program": "our DFT code", "energy_above_hull_meV_per_atom": 0, "magnetic_order_without_4f_moments": "none"}, "notes_on_the_results": {"notes": ["In 10²¹ V/m², Vzz comes out as −15.0 (asymmetry 0.00) at Pr. That isn't given as a value, since the 4f electrons are frozen as a round shell, which leaves out their own gradient.", "By Löwdin's projections, Co's d orbitals hold 7.97 electrons, and dxy + dx²−y² − (dxz + dyz)/2 − dz² is +0.15, with z along the axis of Vzz. These counts move charge from anions to cations, so they compare only between sites with like neighbours, and to about 0.03 electron. A positive imbalance makes Vzz more positive, but uneven p orbitals, which aren't counted, often outweigh it."]}, "run_times": {"this_property": ["Our DFT code, r²SCAN single point with electric field gradients (12 atoms, 450 k-points): 11 s on 4 vCPUs (Intel Xeon).", "Our DFT code, r²SCAN single point (12 atoms, 450 k-points): 13 s on 4 vCPUs (Intel Xeon).", "Together these used 96 vCPU-seconds."]}}